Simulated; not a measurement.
{"formula": "La2Ni3Ge5", "space_group": "Ibam", "property": "electric field gradients and quadrupole couplings", "method": {"name": "r²SCAN", "program": "our DFT code", "known_error": "In our tests on 74 crystals, 83 quadrupole couplings of various elements lay typically 10% from the measured ones, and within 25% four times in five, though small ones can be far off."}, "notes": ["The gradients are for atoms at rest. Vzz is the tensor's principal value of largest size. A coupling is the size of eQVzz/h, for the isotope's tabulated quadrupole moment Q (Stone, IAEA, INDC(NDS)-0833, 2021). A site's number counts its element's sites in the structure's order."], "caution": "Some of these results are doubtful; see the notes after them.", "structure": {"cell": {"a": 9.837, "b": 11.934, "c": 6.013}, "sites": [["La", "8j", 0.241, 0.3694, 0], ["Ni", "4a", 0, 0, 0.25], ["Ni", "8j", 0.1113, 0.6321, 0], ["Ge", "4b", 0.5, 0, 0.25], ["Ge", "8g", 0, 0.2419, 0.25], ["Ge", "8j", 0.1472, 0.105, 0]], "relaxed_in": "r²SCAN", "starting_structure": "a calculated one from the Open Quantum Materials Database"}, "values": {"sites": {"La": {"Vzz_1e21_V_per_m2": 2.45, "asymmetry": 0.71, "Vzz_axis": "along a", "isotope": "139La", "quadrupole_coupling_size_MHz": 12.2, "highest_NQR_line_MHz": 2.47}, "Ni1": {"Vzz_1e21_V_per_m2": -0.59, "asymmetry": 0.34, "isotope": "61Ni", "quadrupole_coupling_size_MHz": 2.3, "highest_NQR_line_MHz": 1.17}, "Ni2": {"Vzz_1e21_V_per_m2": -1.75, "asymmetry": 0.28, "isotope": "61Ni", "quadrupole_coupling_size_MHz": 6.86, "highest_NQR_line_MHz": 3.47}, "Ge1": {"Vzz_1e21_V_per_m2": -7.27, "asymmetry": 0.37, "isotope": "73Ge", "quadrupole_coupling_size_MHz": 34.5, "highest_NQR_line_MHz": 5.68}, "Ge2": {"Vzz_1e21_V_per_m2": -12.2, "asymmetry": 0.14, "isotope": "73Ge", "quadrupole_coupling_size_MHz": 57.7, "highest_NQR_line_MHz": 9.6}, "Ge3": {"Vzz_1e21_V_per_m2": -9.7, "asymmetry": 0.33, "isotope": "73Ge", "quadrupole_coupling_size_MHz": 45.9, "highest_NQR_line_MHz": 7.59}}}, "ground_state": {"method": "r²SCAN", "program": "our DFT code", "energy_above_hull_meV_per_atom": 10, "magnetic_order": "none"}, "notes_on_the_results": {"notes": ["The gradient at Ni1 and Ni2 is less sure than the known error says. In our repeats of gradients over 0.3 × 10²¹ V/m² that passed our other checks, our DFT code's and VASP's sizes differed by over a quarter at 17 of 48 sites of Ni and 12 of 44 of Ir, against 4% of all others.", "At Ni1, Ni2, Ge1, Ge2 and Ge3, a coarser mesh of k-points may change the gradient by up to a quarter, or by 0.04 × 10²¹ V/m² where it is small."]}, "run_times": {"this_property": ["Our DFT code, r²SCAN single point with electric field gradients, 2 runs (20 atoms): 13 s (288 k-points) and 66 s (576 k-points) on 16 vCPUs."]}}